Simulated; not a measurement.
{"formula": "K3SiPo3", "space_group": "C2/m", "property": "orbital make-up of the electronic states", "method": {"name": "r²SCAN+rVV10, with Löwdin's projections of the states", "program": "our DFT code", "known_error": "In our tests on 61 crystals, our DFT code and VASP agreed within 0.05 eV on a centre and 1 point on a share nine times in ten, but another choice of orbitals often changes a share by 10 to 60% of itself, and typically moves a centre by 0.1 eV, or by 0.3 for an early metal's d and 0.7 for a metal's p."}, "notes": ["Our DFT code projects the states on free atoms' orbitals, made orthogonal by Löwdin's method, and our own script averages over energy, so counts and shares are approximate.", "A shell's centre is the mean energy of the middle 80% of its filled states, over all its element's atoms, and its marks are the means around their 10% and 90% points. Its count includes its share of the bonds, so a formally empty shell has one too.", "Energies are from the valence-band top, and states are counted down to −17 eV. A shell may have gaps between its marks, so its centre is a mean and needn't be a level. Weight in a distant band can pull a mark far out, and the centre too.", "The shares of the highest filled and the lowest empty state are means over any states that are degenerate with them. Those within 0.3 eV can differ, since a flatter band nearby can outweigh that state.", "These states are calculated without spin–orbit coupling, which would split Po 6p.", "The remaining notes are on the crystal's structure and ground state.", "Nearly all the compounds of Po from which the hull is built are copies of like elements' compounds, so a missing competing phase is likelier than usual.", "Without spin–orbit coupling, the gap in r²SCAN+rVV10 of a compound of Pb, Bi or Po can be far wider than the real one, as it is in PbTe and Bi₂Te₃.", "With spin–orbit coupling a gap in r²SCAN+rVV10 is usually too narrow, so it needn't be nearer the real one than the gap without."], "caution": "Some of these results are doubtful; see the notes after them.", "structure": {"cell": {"a": 9.818, "b": 13.814, "c": 8.977, "beta": 116.81}, "sites": [["K", "4e", 0.25, 0.25, 0], ["K", "4h", 0, 0.1529, 0.5], ["K", "4i", 0.2981, 0, 0.3283], ["Si", "4i", 0.3934, 0, 0.864], ["Po", "4i", 0.1325, 0, 0.8839], ["Po", "8j", 0.1004, 0.3447, 0.3013]], "relaxed_in": "r²SCAN+rVV10", "starting_structure": "a guess, made by putting other elements into another crystal's structure, with its cell estimated from like compounds, by learned potentials and a fit to DFT's volumes"}, "values": {"filled_shells": {"K 3p": {"electrons_per_atom": 6.0, "centre_eV": -14.15, "lower_mark_eV": -14.3, "upper_mark_eV": -13.9}, "Si 3p": {"electrons_per_atom": 2.5, "centre_eV": -3.77, "lower_mark_eV": -11.0, "upper_mark_eV": -1.6}, "Po 6p": {"electrons_per_atom": 4.8, "centre_eV": -1.35, "lower_mark_eV": -3.5, "upper_mark_eV": -0.4}}, "shares_within_0.3_eV_of_the_valence_band_top_percent": {"Po 6p": 97, "Si 3p": 1, "the rest": 3}, "shares_within_0.3_eV_of_the_conduction_band_bottom_percent": {"Po 6p": 46, "Si 3p": 5, "the rest": 50}, "shares_of_the_highest_filled_state_percent": {"Po 6p": 99, "the rest": 1}, "shares_of_the_lowest_empty_state_percent": {"Po 6p": 44, "Si 3p": 3, "the rest": 53}}, "ground_state": {"method": "r²SCAN+rVV10", "program": "our DFT code", "energy_above_hull_meV_per_atom": 0, "magnetic_order": "none"}, "notes_on_the_results": {"notes": ["The highest energy at which K 3p holds most of the states is −13.89 eV, and the next band begins 1.00 eV above that.", "The rest of the states lies in shells that aren't named, such as most elements' outer s, or in no orbital, as between the atoms. At the conduction-band bottom it is so large that the named shells are a poor description. Most metals' empty p shells aren't projected on, so their neighbours' counts and shares take in part of that weight."]}, "run_times": {"this_property": ["Our DFT code, r²SCAN+rVV10 single point with density of states (14 atoms, 48 k-points, 448-point k-mesh for the density of states): 92 s on 16 vCPUs (Intel Xeon)."]}}